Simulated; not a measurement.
{"material": "amorphous SiO₂/largely crystalline HfO₂ with an oxide layer of 50% Ce and 50% Cs, at 3.6×10¹⁴ cations/cm²", "family": "thinner and thicker dipole layers between amorphous silica and largely crystalline hafnia", "design": {"dopant": "Ce", "codopant": "Cs", "share": 50, "cations": 4}, "added_cations_1e14_per_cm2": {"Ce": 1.81, "Cs": 1.81}, "method": "Learned potentials made this structure. NEP89 quenched the two films, and PET-MAD relaxed them, and then, with every mass set to 25 u, melted the middle of the stack at 5000 K, held it at 3200 K for 4.5 ps, cooled it to 1400 K in 9 ps and then to 100 K, and relaxed it. r²SCAN at 500 eV (PAW, Γ point, dipole correction) then relaxed it for up to 12 steps, towards 0.12 eV/Å. Atoms tagged 0 stayed where the potentials put them, and those tagged 2 moved as one body. The undoped stacks' and crystalline oxides' values were calculated beforehand in the DFT code, with the same PAW files. A threshold shift is the vacuum step of a blank, which is the same stack with a layer of HfO₂, less this stack's. The blank's layer has as many cations as this one. What HSE06 adds to the blank is taken from a blank with eight. No cell was tested for whether bonds still join the silica to the hafnia.", "check_against_measurements": "At this dose the method failed its check. With La, Al and Y, mean shifts from the blank were 0.165 V off, where predicting no shift gives 0.166, though the three came out in the measured order. From the stack with no layer, which wasn't the check's zero, they were 0.05 V off. The measured values were interpolated or scaled from other doses, and the other elements and quantities are unchecked at this one. No measured shift was compared for Ce. No measured shift was compared for Cs.", "limits": "There is no silicon channel, gate metal or fixed charge, and the layer was put at the interface by hand. The potentials have no explicit long-range electrostatics. PET-MAD's energies favour large dipoles more than r²SCAN's do, so it probably exaggerates differences between layers. The slab's free faces can set its gap. The melt's height is fixed by an assumed volume for each oxide, which the added thickness mostly repeats.", "note": "This is one small glass. Its step scatters from glass to glass by 0.6 to 1.2 V, depending on the layer, so only the mean of many is a prediction. A state's shares are as the DFT code divides it among the atoms, and another division would give other shares.", "zero_of_the_shifts": "The blank only adds HfO₂ to HfO₂, which should shift nothing, yet its vacuum step lies 0.21 ± 0.05 V from that of the stack with no layer, for an unknown cause. So the zero of these shifts is unsure by about that much, and those from the blank were mostly more negative than the measured ones.", "threshold_shift_of_all_cells_V": {"mean": -0.886, "standard_error": 0.075, "cells": 119, "mean_from_the_stack_with_no_layer": -0.658}, "r2SCAN": {"vacuum_step_hafnia_less_silica_eV": -0.593, "slab_gap_eV": 1.65, "highest_filled_state_shares": {"O": 0.95, "Si": 0.01, "Hf": 0.04, "Cs": 0.0, "Ce": 0.01}, "lowest_empty_state_shares": {"O": 0.05, "Si": 0.0, "Hf": 0.0, "Cs": 0.0, "Ce": 0.95}, "threshold_shift_V": -1.02, "largest_force_left_eV_per_angstrom": 0.085, "dopants": {"Ce": {"effective_coordination_number": 5.05, "oxygen_bond_angstrom": 2.231, "share_of_its_oxygens_on_Si": 0.33, "share_of_its_oxygens_on_Hf": 0.67}, "Cs": {"effective_coordination_number": 8.66, "oxygen_bond_angstrom": 3.304, "share_of_its_oxygens_on_Si": 0.8, "share_of_its_oxygens_on_Hf": 0.45}}, "Si_O_Si_bridges": 40, "oxygens_on_one_Si": 15, "O_O_bonds": 0}, "structure_from_the_learned_potentials": {"cell_angstrom": [10.5, 10.5, 28.0], "elements": "O O O O O O Si O O O O Si O Si O O O O O O Si Si O O O Si O O Si Si O O Si O O O Si Si O O O Si O Si O Si O O O O O Si Si Si O O Si Si O Si O Si O Si O O O Si O O O Si O Hf Hf O O Hf O Hf Hf O O Hf O O Hf O O O O O Hf Hf Hf O O O O O O Hf O Hf O O O Hf O Hf O Hf Hf Hf O O Hf O O O O O O Hf O O O O O O O O Hf O O O Hf Hf O O Hf Hf O O Cs O O O O Ce O Cs Ce", "tags": "011100101001001010101011100101000010110010110100011001110010010011011101122211221122222221111111222122221222111221111121211112221121122121222111111111111", "positions_angstrom": [[5.513, 0.102, 5.438], [9.775, 0.557, 9.701], [0.06, 6.421, 12.082], [6.119, 7.103, 10.257], [1.048, 9.253, 6.201], [4.401, 6.578, 8.326], [4.272, 3.865, 9.473], [0.268, 1.223, 5.396], [4.956, 0.447, 12.418], [9.171, 1.807, 7.383], [7.974, 6.078, 5.268], [1.273, 10.357, 16.071], [6.774, 4.021, 6.247], [9.333, 6.546, 8.01], [7.441, 1.342, 12.158], [2.059, 8.61, 8.515], [9.725, 8.653, 10.78], [5.366, 3.629, 8.328], [9.333, 6.419, 9.634], [2.837, 3.448, 8.888], [5.047, 7.756, 9.262], [8.251, 4.642, 6.047], [4.702, 4.291, 10.865], [8.002, 6.897, 11.95], [2.799, 5.886, 12.743], [6.03, 10.327, 8.452], [4.247, 4.987, 6.284], [6.295, 0.334, 9.96], [10.263, 1.562, 8.535], [2.42, 8.689, 10.058], [8.074, 7.434, 7.455], [4.642, 2.486, 6.029], [9.298, 1.867, 5.762], [9.106, 3.44, 5.325], [1.61, 2.291, 11.263], [2.879, 0.58, 5.937], [6.369, 0.248, 11.648], [1.631, 6.061, 11.64], [4.71, 0.629, 7.911], [7.489, 8.835, 5.342], [2.701, 2.045, 13.893], [4.408, 0.924, 6.321], [1.998, 7.324, 10.744], [7.166, 0.075, 16.017], [7.22, 0.104, 7.398], [4.108, 6.442, 13.618], [5.75, 8.758, 8.214], [9.016, 5.047, 7.436], [2.831, 7.26, 6.38], [7.672, 9.592, 17.173], [1.578, 9.912, 10.646], [1.318, 0.357, 6.317], [1.547, 7.996, 7.107], [1.559, 3.318, 10.056], [3.75, 5.668, 17.375], [1.462, 4.815, 10.645], [7.268, 7.373, 6.022], [4.265, 6.544, 6.704], [6.825, 9.178, 11.835], [5.257, 3.793, 6.716], [1.049, 0.831, 7.854], [6.506, 7.618, 11.761], [5.643, 7.14, 6.062], [7.098, 10.354, 5.786], [2.876, 0.107, 16.108], [4.038, 8.69, 10.135], [0.276, 7.023, 7.39], [10.451, 10.106, 10.852], [5.272, 7.206, 12.722], [0.242, 2.995, 9.134], [8.124, 0.929, 5.124], [9.414, 7.119, 11.122], [0.173, 3.408, 17.644], [0.439, 1.888, 22.445], [0.439, 7.143, 22.443], [5.692, 3.041, 22.866], [1.705, 7.149, 18.662], [8.018, 1.936, 14.09], [9.193, 8.292, 22.868], [9.19, 9.728, 21.339], [8.422, 3.18, 17.465], [9.256, 9.671, 19.298], [2.184, 8.29, 22.869], [7.439, 7.144, 22.448], [7.438, 0.639, 20.858], [3.938, 0.638, 20.856], [2.189, 4.477, 21.346], [5.69, 8.292, 22.876], [9.19, 5.85, 22.817], [5.328, 4.694, 19.248], [2.815, 1.972, 18.531], [6.099, 7.332, 18.913], [2.498, 7.136, 16.502], [0.697, 1.872, 18.796], [7.625, 0.448, 18.762], [9.535, 7.092, 18.321], [7.442, 3.365, 21.052], [3.939, 5.89, 20.861], [0.442, 5.881, 20.864], [5.566, 0.358, 16.317], [0.441, 3.356, 21.054], [3.938, 7.141, 22.448], [5.686, 0.601, 22.813], [2.188, 9.726, 21.338], [7.335, 10.44, 14.429], [0.439, 8.605, 21.045], [2.192, 5.848, 22.818], [5.691, 4.481, 21.342], [0.982, 5.852, 16.524], [6.007, 4.162, 15.576], [3.814, 8.302, 17.676], [5.689, 9.729, 21.344], [9.193, 4.479, 21.345], [7.729, 6.243, 18.755], [7.226, 5.068, 17.234], [9.06, 4.65, 19.162], [0.484, 5.44, 18.409], [5.771, 10.102, 19.244], [2.187, 3.038, 22.874], [4.996, 5.336, 14.391], [3.94, 3.364, 21.057], [6.844, 2.248, 18.213], [2.15, 4.474, 19.224], [3.871, 3.728, 18.281], [6.057, 2.637, 14.233], [9.188, 0.598, 22.812], [3.94, 8.612, 21.059], [0.438, 0.632, 20.86], [8.002, 3.681, 15.4], [9.201, 1.792, 18.909], [7.438, 5.891, 20.864], [0.609, 0.395, 14.752], [4.278, 6.78, 18.968], [9.19, 3.04, 22.871], [5.687, 5.85, 22.816], [2.054, 9.782, 19.26], [7.44, 1.895, 22.441], [0.423, 8.796, 18.534], [7.438, 8.612, 21.057], [2.188, 0.596, 22.81], [3.938, 1.891, 22.442], [0.847, 1.66, 13.115], [1.036, 8.726, 16.467], [8.208, 1.39, 16.192], [7.775, 3.741, 10.502], [0.536, 0.378, 17.46], [3.383, 7.37, 14.732], [10.282, 0.207, 12.29], [9.758, 2.706, 13.465], [3.991, 10.485, 18.128], [4.596, 3.169, 16.527], [9.141, 7.139, 14.994], [4.393, 1.14, 14.413]]}, "structure_after_r2SCAN": {"cell_angstrom": [10.5, 10.5, 28.0], "elements": "O O O O O O Si O O O O Si O Si O O O O O O Si Si O O O Si O O Si Si O O Si O O O Si Si O O O Si O Si O Si O O O O O Si Si Si O O Si Si O Si O Si O Si O O O Si O O O Si O Hf Hf O O Hf O Hf Hf O O Hf O O Hf O O O O O Hf Hf Hf O O O O O O Hf O Hf O O O Hf O Hf O Hf Hf Hf O O Hf O O O O O O Hf O O O O O O O O Hf O O O Hf Hf O O Hf Hf O O Cs O O O O Ce O Cs Ce", "tags": "011100101001001010101011100101000010110010110100011001110010010011011101122211221122222221111111222122221222111221111121211112221121122121222111111111111", "positions_angstrom": [[5.513, 0.102, 5.438], [9.795, 0.533, 9.684], [0.104, 6.446, 12.071], [6.151, 7.074, 10.214], [1.048, 9.253, 6.201], [4.401, 6.578, 8.326], [4.288, 3.746, 9.5], [0.268, 1.223, 5.396], [5.004, 0.451, 12.381], [9.171, 1.807, 7.383], [7.974, 6.078, 5.268], [1.325, 10.394, 15.977], [6.774, 4.021, 6.247], [9.333, 6.546, 8.01], [7.502, 1.33, 12.093], [2.059, 8.61, 8.515], [9.724, 8.641, 10.739], [5.366, 3.629, 8.328], [9.357, 6.395, 9.626], [2.837, 3.448, 8.888], [5.057, 7.745, 9.255], [8.251, 4.642, 6.047], [4.724, 4.065, 10.918], [8.036, 6.888, 11.92], [2.861, 5.859, 12.67], [6.03, 10.327, 8.452], [4.247, 4.987, 6.284], [6.306, 0.362, 9.937], [10.263, 1.562, 8.535], [2.434, 8.637, 10.054], [8.074, 7.434, 7.455], [4.642, 2.486, 6.029], [9.298, 1.867, 5.762], [9.106, 3.44, 5.325], [1.642, 2.178, 11.167], [2.879, 0.58, 5.937], [6.411, 0.248, 11.613], [1.652, 6.023, 11.614], [4.71, 0.629, 7.911], [7.489, 8.835, 5.342], [2.698, 2.123, 13.84], [4.408, 0.924, 6.321], [2.028, 7.214, 10.627], [7.221, -0.002, 15.88], [7.22, 0.104, 7.398], [4.166, 6.428, 13.536], [5.75, 8.758, 8.214], [9.016, 5.047, 7.436], [2.831, 7.26, 6.38], [7.699, 9.493, 17.028], [1.585, 9.83, 10.691], [1.318, 0.357, 6.317], [1.547, 7.996, 7.107], [1.558, 3.278, 10.032], [3.789, 5.669, 17.202], [1.423, 4.732, 10.698], [7.268, 7.373, 6.022], [4.265, 6.544, 6.704], [6.864, 9.172, 11.755], [5.257, 3.793, 6.716], [1.049, 0.831, 7.854], [6.552, 7.614, 11.704], [5.643, 7.14, 6.062], [7.098, 10.354, 5.786], [2.923, 0.157, 15.971], [4.051, 8.664, 10.148], [0.276, 7.023, 7.39], [10.46, 10.084, 10.843], [5.32, 7.209, 12.657], [0.227, 3.001, 9.118], [8.124, 0.929, 5.124], [9.449, 7.108, 11.102], [0.237, 3.432, 17.497], [0.514, 1.909, 22.263], [0.515, 7.164, 22.261], [5.767, 3.062, 22.685], [1.788, 7.148, 18.494], [8.106, 1.891, 14.026], [9.268, 8.313, 22.686], [9.265, 9.749, 21.158], [8.493, 3.222, 17.369], [9.326, 9.706, 19.121], [2.259, 8.311, 22.688], [7.514, 7.165, 22.266], [7.514, 0.66, 20.677], [4.014, 0.659, 20.675], [2.264, 4.498, 21.165], [5.765, 8.313, 22.694], [9.265, 5.871, 22.635], [5.386, 4.717, 19.062], [2.879, 1.98, 18.36], [6.152, 7.356, 18.773], [2.54, 7.147, 16.361], [0.768, 1.935, 18.686], [7.704, 0.478, 18.565], [9.614, 7.121, 18.181], [7.518, 3.386, 20.87], [4.014, 5.911, 20.68], [0.518, 5.902, 20.682], [5.628, 0.331, 16.149], [0.516, 3.376, 20.872], [4.014, 7.162, 22.266], [5.762, 0.622, 22.632], [2.263, 9.747, 21.156], [7.492, 10.364, 14.309], [0.514, 8.626, 20.863], [2.267, 5.869, 22.636], [5.766, 4.502, 21.16], [1.015, 5.887, 16.352], [6.106, 4.16, 15.472], [3.877, 8.314, 17.508], [5.764, 9.75, 21.162], [9.268, 4.5, 21.164], [7.785, 6.293, 18.583], [7.278, 5.118, 17.066], [9.106, 4.682, 18.982], [0.541, 5.462, 18.229], [5.855, 10.136, 19.065], [2.262, 3.058, 22.693], [5.053, 5.319, 14.297], [4.015, 3.385, 20.875], [6.894, 2.305, 18.094], [2.208, 4.48, 19.047], [3.931, 3.742, 18.112], [6.168, 2.639, 14.128], [9.263, 0.619, 22.63], [4.015, 8.633, 20.877], [0.514, 0.652, 20.678], [8.108, 3.621, 15.325], [9.273, 1.824, 18.783], [7.513, 5.912, 20.682], [0.615, 0.423, 14.674], [4.336, 6.787, 18.798], [9.265, 3.061, 22.69], [5.763, 5.871, 22.634], [2.152, 9.77, 19.091], [7.515, 1.916, 22.259], [0.486, 8.808, 18.407], [7.514, 8.633, 20.875], [2.263, 0.617, 22.628], [4.013, 1.912, 22.261], [0.874, 1.671, 13.045], [1.109, 8.761, 16.335], [8.241, 1.312, 16.149], [7.79, 3.743, 10.54], [0.609, 0.413, 17.362], [3.443, 7.396, 14.605], [10.272, 0.198, 12.272], [9.802, 2.735, 13.341], [4.054, 10.484, 17.989], [4.667, 3.148, 16.366], [9.152, 7.498, 14.876], [4.42, 1.234, 14.336]]}, "run_times": ["melt and quench of 2 cells with the learned potential PET-MAD, 64 runs (153 atoms): 3,071 to 5,132 s each on 4 vCPUs (AMD EPYC, Intel Xeon).", "r²SCAN relaxation, 125 runs (153 atoms): 310 to 4,930 s each on 16 vCPUs (AMD EPYC, Intel Xeon).", "HSE06 single point, 4 runs (153 atoms): 398 to 984 s each on 16 vCPUs (AMD EPYC, Intel Xeon).", "r²SCAN relaxation, with no result as it passed its time limit: 21,604 s on 16 vCPUs (AMD EPYC)."]}